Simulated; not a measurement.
{"formula": "NiCr3O6", "space_group": "R3", "property": "band gap and magnetic moments under pressure", "method": {"name": "r²SCAN+U (U = 2.4 eV on Ni and 1 eV on Cr), from cells of slightly less and more volume with the shape and atoms relaxed, at 0 K", "program": "dft", "known_error": "In our tests of r²SCAN on nine mostly stiff crystals without moments, the gap's dE/d ln V was on average 1.0 eV from the measured one and its dE/dP 7 meV per GPa, though a soft crystal's error per GPa can be many times that, and those tests say nothing of a magnet's slopes."}, "notes": ["The remaining notes are on the crystal's structure and ground state.", "In our tests on oxides, the gap in r²SCAN with a U missed measured ones by 0.5 eV on average, and was about as often too wide as too narrow.", "r²SCAN+U can choose the wrong magnetic order, or give one to a crystal that really has none."], "caution": "Some of these results are doubtful; see the notes after them.", "structure": {"cell": {"a": 4.963, "c": 13.532}, "sites": [["Ni", "3a", 0, 0, 0], ["Cr", "3a", 0, 0, 0.1998], ["Cr", "3a", 0, 0, 0.5057], ["Cr", "3a", 0, 0, 0.7035], ["O", "9b", 0.0028, 0.6844, 0.1069], ["O", "9b", 0.0428, 0.3634, 0.2695]], "relaxed_in": "r²SCAN+U (U = 2.4 eV on Ni and 1 eV on Cr)", "starting_structure": "a calculated one from the Open Quantum Materials Database"}, "values": {"gap_slope_with_pressure_meV_per_GPa": -4.4, "gap_slope_with_log_volume_eV": 0.99, "least_direct_gap_slope_with_log_volume_eV": 1.1, "log_moment_slope_with_log_volume": 0.29, "hydrostatic_bulk_modulus_GPa": 227}, "ground_state": {"method": "r²SCAN+U", "program": "dft", "energy_above_hull_meV_per_atom": 28, "band_gap_eV": 0.21, "magnetic_order": "antiferromagnetic"}, "notes_on_the_results": {"notes": ["With 1% less and more volume (steps of 0.01 in ln V), and the shape and atoms relaxed, in the same magnetic order, the pressure changes by +2.32 and −2.22 GPa, which is a bulk modulus of 227 GPa. Each 1% of volume changes a by 0.32% and c by 0.36%.", "The r²SCAN+U gap changes by −10 meV when squeezed and by +10 meV when stretched, so dE/d ln V is 0.99 eV and dE/dP is −4.4 meV per GPa.", "The least direct gap changes by −11 meV when squeezed and by +11 meV when stretched, so its dE/d ln V is 1.10 eV and its dE/dP is −4.8 meV per GPa.", "The integral of the spin density's size, which is 1.02 μB per atom, changes by −0.29% when squeezed and by +0.29% when stretched, so d ln m/d ln V is 0.29.", "A slope of under 1 eV in the volume is within the method's error, so even its sign is unsure."]}, "run_times": {"this_property": ["r²SCAN+U relaxation in a fixed cell, 5 runs (20 atoms, 242 k-points, spin-polarised): from 14 s (1 step) to 28 s (4 steps) on 16 vCPUs (AMD EPYC), summing to 1.8 min.", "r²SCAN+U single point with band energies, 3 runs (20 atoms, 242 k-points, spin-polarised): from 31 s (bands at 144 k-points) to 51 s (bands at 120 k-points) on 16 vCPUs, summing to 1.9 min.", "Together these used 59 vCPU-minutes."]}}